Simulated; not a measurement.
{"formula": "ZnBr2", "space_group": "I4_1/acd", "property": "formation and cohesive energy", "units": {"formation energy": "eV per atom", "cohesive energy": "eV per atom"}, "notes": ["The measured volume is a single paper's, mostly at room temperature, and other papers' can differ from it by 1 or 2%.", "These energies are for 0 K, without zero-point motion, and without spin–orbit coupling unless their method names it.", "The starting structure is a measured one from the Crystallography Open Database, with 48 atoms in the primitive cell.", "A method without structure_from relaxed the crystal itself. Its time sums all of its runs on this crystal, with any search of magnetic orders. A method with structure_from starts from that ground state, whose runs its time leaves out, and so does one with relaxed_again_from, which then relaxes the crystal by its own method. Runs on elements and free atoms, which many crystals share, are mostly left out too. Machines differ, so like runs' times can differ severalfold. K-points are counted before symmetry."], "caution": "Some of these results are doubtful; see the notes after them.", "calculated": {"learned potentials": [{"method": "MACE-MPA-0 (a learned potential that was trained on PBE), at its own relaxed structure and not DFT's", "program": "UPET 0.3.1; MACE 0.3.16; ASE 3.30", "values": {"formation energy": -0.91}, "vCPU_hours": 0.33, "longest_run": "The learned potentials MACE-MPA-0, PET-MAD, PET-OMat and PET-OMATPES, relaxation in each (48 atoms): 60 s on 4 vCPUs (AMD EPYC)", "time_is_shared_with": ["PET-MAD", "PET-OMATPES", "PET-OMat"]}, {"method": "PET-MAD (a learned potential that was trained on r²SCAN), at its own relaxed structure and not DFT's", "program": "UPET 0.3.1; MACE 0.3.16; ASE 3.30", "values": {"formation energy": -1.052}, "vCPU_hours": 0.33, "longest_run": "The learned potentials MACE-MPA-0, PET-MAD, PET-OMat and PET-OMATPES, relaxation in each (48 atoms): 60 s on 4 vCPUs (AMD EPYC)", "time_is_shared_with": ["PET-OMATPES", "PET-OMat", "MACE-MPA-0"]}, {"method": "PET-OMat (a learned potential that was trained on PBE), at its own relaxed structure and not DFT's", "program": "UPET 0.3.1; MACE 0.3.16; ASE 3.30", "values": {"formation energy": -0.92}, "vCPU_hours": 0.33, "longest_run": "The learned potentials MACE-MPA-0, PET-MAD, PET-OMat and PET-OMATPES, relaxation in each (48 atoms): 60 s on 4 vCPUs (AMD EPYC)", "time_is_shared_with": ["PET-MAD", "PET-OMATPES", "MACE-MPA-0"]}, {"method": "PET-OMATPES (a learned potential that was trained on r²SCAN), at its own relaxed structure and not DFT's", "program": "UPET 0.3.1; MACE 0.3.16; ASE 3.30", "values": {"formation energy": -1.05}, "vCPU_hours": 0.33, "longest_run": "The learned potentials MACE-MPA-0, PET-MAD, PET-OMat and PET-OMATPES, relaxation in each (48 atoms): 60 s on 4 vCPUs (AMD EPYC)", "time_is_shared_with": ["PET-MAD", "PET-OMat", "MACE-MPA-0"]}], "the local density approximation": [{"method": "LDA", "program": "our DFT code", "notes": ["Its PAW files were made for PBE, and in tests two programs' LDA formation energies typically differed by 0.01 eV per atom, and by 0.02 in oxides."], "values": {"formation energy": -0.834}, "volume_above_measured_percent": -9.5, "vCPU_hours": 0.93, "longest_run": "Our DFT code, LDA single point (48 atoms, 2×2×2 k-mesh, spin-polarised): 72 s on 4 vCPUs (Intel Xeon)"}], "GGAs": [{"method": "BLYP", "program": "our DFT code", "caution": "Some of these results are doubtful; see the notes after them.", "values": {"formation energy": -0.98}, "volume_above_measured_percent": 49.2, "vCPU_hours": 1.3, "longest_run": "Our DFT code, BLYP relaxation (48 atoms, 2×2×2 k-mesh, 10 steps): 85 s on 16 vCPUs (Intel Xeon)"}, {"method": "PBE", "program": "VASP 6.6.1", "caution": "Some of these results are doubtful; see the notes after them.", "values": {"formation energy": -0.915}, "volume_above_measured_percent": 25.2}, {"method": "PBE", "program": "our DFT code", "caution": "Some of these results are doubtful; see the notes after them.", "values": {"formation energy": -0.916}, "volume_above_measured_percent": 24.1, "vCPU_hours": 1.0, "longest_run": "Our DFT code, PBE single point (48 atoms, 2×2×2 k-mesh, spin-polarised): 99 s on 4 vCPUs (Intel Xeon)"}, {"method": "PBEsol", "program": "our DFT code", "values": {"formation energy": -0.86}, "volume_above_measured_percent": 5.6, "vCPU_hours": 0.71, "longest_run": "Our DFT code, PBEsol single point (48 atoms, 2×2×2 k-mesh, spin-polarised): 1.7 min on 4 vCPUs (Intel Xeon)"}, {"method": "PBEsol", "program": "VASP 6.6.1", "values": {"formation energy": -0.861}, "volume_above_measured_percent": 5.8}, {"method": "revPBE", "program": "our DFT code", "caution": "Some of these results are doubtful; see the notes after them.", "values": {"formation energy": -0.94}, "volume_above_measured_percent": 45.8, "vCPU_hours": 1.1, "longest_run": "Our DFT code, revPBE single point (48 atoms, 2×2×2 k-mesh, spin-polarised): 75 s on 4 vCPUs (Intel Xeon)"}, {"method": "RPBE", "program": "our DFT code", "caution": "Some of these results are doubtful; see the notes after them.", "values": {"formation energy": -0.946}, "volume_above_measured_percent": 42.7, "vCPU_hours": 1.2, "longest_run": "Our DFT code, RPBE single point (48 atoms, 2×2×2 k-mesh, spin-polarised): 1.7 min on 4 vCPUs (Intel Xeon)"}], "GGAs with dispersion forces": [{"method": "BEEF-vdW", "program": "VASP 6.6.1", "values": {"formation energy": -0.934}, "volume_above_measured_percent": 14.9}, {"method": "optB86b-vdW", "program": "VASP 6.6.1", "values": {"formation energy": -0.869}, "volume_above_measured_percent": -2.1}, {"method": "optB88-vdW", "program": "VASP 6.6.1", "values": {"formation energy": -0.897}, "volume_above_measured_percent": -1.3}, {"method": "PBE+D3", "program": "our DFT code", "values": {"formation energy": -0.847}, "volume_above_measured_percent": -1.3, "vCPU_hours": 0.7, "longest_run": "Our DFT code, PBE+D3 single point (48 atoms, 2×2×2 k-mesh, spin-polarised): 76 s on 4 vCPUs (Intel Xeon)"}, {"method": "rev-vdW-DF2", "program": "VASP 6.6.1", "values": {"formation energy": -0.876}, "volume_above_measured_percent": -1.3}, {"method": "revPBE+D3", "program": "our DFT code", "values": {"formation energy": -0.818}, "volume_above_measured_percent": -4.2, "vCPU_hours": 0.68, "longest_run": "Our DFT code, revPBE+D3 single point (48 atoms, 2×2×2 k-mesh, spin-polarised): 1.7 min on 4 vCPUs (Intel Xeon)"}, {"method": "rVV10", "program": "VASP 6.6.1", "values": {"formation energy": -0.859}, "volume_above_measured_percent": -0.9}, {"method": "vdW-DF-cx", "program": "VASP 6.6.1", "values": {"formation energy": -0.853}, "volume_above_measured_percent": -1.5}, {"method": "vdW-DF2", "program": "VASP 6.6.1", "values": {"formation energy": -0.929}, "volume_above_measured_percent": 9.1}, {"method": "vdW-DF3-opt2", "program": "VASP 6.6.1", "values": {"formation energy": -0.868}, "volume_above_measured_percent": -3.0}, {"method": "BEEF-vdW, with its ensemble's spread", "program": "VASP 6.6.1", "relaxed_again_from": "r²SCAN+rVV10", "uncertainty_of_the_calculation": {"formation energy": 0.07}, "values": {"formation energy": -0.934}}], "meta-GGAs": [{"method": "LAK", "program": "VASP 6.6.1", "values": {"formation energy": -1.091}, "volume_above_measured_percent": 1.9}, {"method": "MS2", "program": "VASP 6.6.1", "values": {"formation energy": -0.869}, "volume_above_measured_percent": 9.5}, {"method": "OFR2", "program": "VASP 6.6.1", "notes": ["In our tests this functional took one or more elements, which it isn't run on, to energies that seem too low by over 0.1 eV per atom. A compound could do the same."], "values": {"formation energy": -0.922}, "volume_above_measured_percent": -1.9}, {"method": "revTPSS", "program": "VASP 6.6.1", "notes": ["In our tests this functional took one or more elements, which it isn't run on, to energies that seem too low by over 0.1 eV per atom. A compound could do the same."], "caution": "Some of these results are doubtful; see the notes after them.", "values": {"formation energy": -0.868}, "volume_above_measured_percent": 28.1}, {"method": "r²SCAN", "program": "our DFT code", "values": {"formation energy": -1.044, "cohesive energy": 2.42}, "volume_above_measured_percent": 6.2, "vCPU_hours": 0.91, "longest_run": "Our DFT code, r²SCAN relaxation (48 atoms, 9 k-points, 5 steps): 43 s on 16 vCPUs (Intel Xeon)"}, {"method": "r²SCAN", "program": "VASP 6.6.1", "values": {"formation energy": -1.046, "cohesive energy": 2.41}, "volume_above_measured_percent": 6.3}, {"method": "r²SCAN", "program": "ABINIT 10.8.3", "values": {"formation energy": -1.045}, "volume_above_measured_percent": 5.8}, {"method": "r²SCAN+D3", "program": "our DFT code", "values": {"formation energy": -1.012}, "volume_above_measured_percent": -1.5, "vCPU_hours": 0.84, "longest_run": "Our DFT code, r²SCAN+D3 single point with band energies (48 atoms, 2×2×2 k-mesh, bands at 20 k-points): 47 s on 16 vCPUs (Intel Xeon)"}, {"method": "r²SCAN+D4", "program": "our DFT code", "values": {"formation energy": -1.027}, "volume_above_measured_percent": 0.0, "vCPU_hours": 0.81, "longest_run": "Our DFT code, r²SCAN+D4 single point (48 atoms, 32 k-points): 33 s on 16 vCPUs (Intel Xeon)"}, {"method": "r²SCAN+rVV10", "program": "our DFT code", "values": {"formation energy": -1.011, "cohesive energy": 2.56}, "volume_above_measured_percent": -2.9, "vCPU_hours": 0.58, "longest_run": "Our DFT code, r²SCAN+rVV10 single point with band energies (48 atoms, 2×2×2 k-mesh, bands at 20 k-points): 25 s on 16 vCPUs (AMD EPYC)"}, {"method": "r²SCAN-L", "program": "VASP 6.6.1", "notes": ["In our tests this functional took one or more elements, which it isn't run on, to energies that seem too low by over 0.1 eV per atom. A compound could do the same."], "values": {"formation energy": -0.983}, "volume_above_measured_percent": 4.3}, {"method": "SCAN", "program": "VASP 6.6.1", "values": {"formation energy": -0.987}, "volume_above_measured_percent": 3.2}], "hybrid functionals": [{"method": "B3LYP", "program": "our DFT code", "caution": "Some of these results are doubtful; see the notes after them.", "values": {"formation energy": -1.111}, "volume_above_measured_percent": 37.2, "vCPU_hours": 3.8, "longest_run": "Our DFT code, B3LYP relaxation (48 atoms, 4 k-points, 8 steps): 2.3 min on 32 vCPUs (AMD EPYC)"}, {"method": "HSE06", "program": "our DFT code", "caution": "Some of these results are doubtful; see the notes after them.", "values": {"formation energy": -1.07}, "volume_above_measured_percent": 21.4, "vCPU_hours": 2.4, "longest_run": "Our DFT code, HSE06 relaxation (48 atoms, 4 k-points, 6 steps): 83 s on 32 vCPUs (AMD EPYC)"}, {"method": "HSE06", "program": "VASP 6.6.1", "caution": "Some of these results are doubtful; see the notes after them.", "values": {"formation energy": -1.068}, "volume_above_measured_percent": 19.2}, {"method": "HSE06+D3", "program": "our DFT code", "values": {"formation energy": -0.999}, "volume_above_measured_percent": -3.4, "vCPU_hours": 1.5, "longest_run": "Our DFT code, HSE06+D3 relaxation (48 atoms, 4 k-points, 4 steps): 52 s on 32 vCPUs (Intel Xeon)"}, {"method": "HSEsol", "program": "our DFT code", "values": {"formation energy": -1.04}, "volume_above_measured_percent": 7.8, "vCPU_hours": 24, "longest_run": "Our DFT code, HSEsol relaxation (48 atoms, 4 k-points, 8 steps): 39 min on 32 vCPUs (Intel Xeon)"}, {"method": "PBE0", "program": "our DFT code", "caution": "Some of these results are doubtful; see the notes after them.", "values": {"formation energy": -1.076}, "volume_above_measured_percent": 21.1, "vCPU_hours": 3.5, "longest_run": "Our DFT code, PBE0 relaxation (48 atoms, 4 k-points, 6 steps): 1.7 min on 32 vCPUs (AMD EPYC)"}, {"method": "r²SCAN0", "program": "our DFT code", "values": {"formation energy": -1.16}, "volume_above_measured_percent": 6.3, "vCPU_hours": 3.5, "longest_run": "Our DFT code, r²SCAN0 relaxation (48 atoms, 4 k-points, 3 steps): 4.2 min on 32 vCPUs (Intel Xeon)"}, {"method": "r²SCANh", "program": "our DFT code", "values": {"formation energy": -1.095}, "volume_above_measured_percent": 6.3, "vCPU_hours": 3.5, "longest_run": "Our DFT code, r²SCANh relaxation (48 atoms, 4 k-points, 3 steps): 3.1 min on 32 vCPUs (Intel Xeon)"}]}, "without_a_value": [{"methods": ["AFQMC on cohesion"], "why": "Our set-up doesn't run it: Its cell has over 96 electrons to be walked, which is too many for the memory that a run is given here, in the larger basis that a cohesive energy needs."}, {"methods": ["diffusion Monte Carlo on cohesion"], "why": "Our set-up doesn't run it: The orbitals of this crystal for diffusion Monte Carlo could need more than the 108 GiB of memory that it is given here."}, {"methods": ["the RPA on formation and cohesion"], "why": "Our set-up doesn't run it: For the cell of this crystal, with 48 atoms in 1500 Å³, one of the RPA's runs could outlast the 20 hours on 32 vCPUs that a run is given here. The time also goes by a cell's electrons and its symmetry."}], "notes_on_the_results": {"notes_on_several_methods": [{"methods": ["BLYP", "PBE", "revPBE", "RPBE", "revTPSS", "B3LYP", "HSE06", "PBE0"], "note": "Its relaxation moved far from the starting structure, so its bonding may differ from the real crystal's."}]}}